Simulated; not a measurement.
{"formula": "MgRhCuAg", "space_group": "F-43m", "property": "plasma frequency and Fermi velocity", "method": {"name": "r²SCAN", "program": "The DFT code and BoltzTraP2 26.3.1", "known_error": "In our tests on 28 metals, its plasma frequencies missed the measured ones by 13% in the median and were mostly too high, most of all in the magnets Fe and FeSn, at 1.7 and 2.6 times the measured."}, "notes": ["BoltzTraP2 interpolated the bands from 120 irreducible k-points. The sums over the Fermi surface are at 300 K, without spin–orbit coupling. The plasma frequency is Drude's, unscreened. All electrons are taken to have one mean free path λ, which isn't calculated. Correlations that make electrons heavier are left out."], "structure": {"cell": {"a": 6.146}, "sites": [["Mg", "4a", 0, 0, 0], ["Rh", "4c", 0.25, 0.25, 0.25], ["Cu", "4b", 0.5, 0.5, 0.5], ["Ag", "4d", 0.75, 0.75, 0.75]], "relaxed_in": "r²SCAN", "starting_structure": "a calculated one from the Alexandria database"}, "values": {"plasma_frequency_eV": 5.23, "rms_fermi_velocity_1e5_m_per_s": 8.26, "resistivity_times_mean_free_path_1e-16_ohm_m2": 15.1}, "ground_state": {"method": "r²SCAN", "program": "dft", "energy_above_hull_meV_per_atom": 92, "magnetic_order": "none"}, "notes_on_the_results": {"notes": ["On their own k-mesh, these sums have 0.22 states per eV and atom at the Fermi level."]}, "run_times": {"this_property": ["r²SCAN single point with band energies, 3 runs (4 atoms, 9×9×9 k-mesh): from 6 s (bands at 56 k-points) to 17 s (bands at 320 k-points) on 4 vCPUs (AMD EPYC), summing to 31 s.", "BoltzTraP2, band interpolation and Boltzmann transport, 2 runs (4 atoms, 3 bands): 11 s (56 irreducible k-points) and 12 s (120 irreducible k-points) on 4 vCPUs (AMD EPYC).", "Together these used 3.6 vCPU-minutes."]}}